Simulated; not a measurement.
{"formula": "Fe4Zn", "space_group": "Fmmm", "property": "magnetic moments under pressure", "method": {"name": "r²SCAN, from cells of slightly less and more volume with the shape and atoms relaxed, at 0 K", "program": "dft", "known_error": "In our tests of r²SCAN on three strongly magnetic metals, the net moment's fall with pressure was within 12% of the measured one in two of them, but three times too small in YFe₂, and in 29 crystals whose d ln m/d ln V was 1 or more, another meta-GGA found no magnetic order in half, and typically differed by a factor of two in the rest."}, "notes": ["The remaining notes are on the crystal's structure and ground state.", "r²SCAN puts the magnetic metals Cr, Fe and Co too low in energy beside many of their compounds, so one that has been made can seem unstable, most of all where that element is among its competing phases.", "r²SCAN can give a metal moments that are too large, or that the real one lacks, and can choose the wrong order."], "caution": "The crystal's structure or ground state is in some doubt; see the notes after the results.", "structure": {"cell": {"a": 2.98, "b": 3.982, "c": 20.367}, "sites": [["Fe", "8i", 0, 0, 0.2007], ["Fe", "8i", 0, 0, 0.397], ["Zn", "4a", 0, 0, 0]], "relaxed_in": "r²SCAN", "starting_structure": "a calculated one, made by putting other elements into a structure from the Materials Project or the Crystallography Open Database and relaxing it with the learned potential PET-OMat"}, "values": {"log_moment_slope_with_log_volume": 0.5, "hydrostatic_bulk_modulus_GPa": 158}, "ground_state": {"method": "r²SCAN", "program": "dft", "energy_above_hull_meV_per_atom": 9, "magnetic_order": "ferromagnetic", "kind_of_order_is_decided_in_this_method": false}, "notes_on_the_results": {"notes": ["With 2% less and more volume (steps of 0.02 in ln V), and the shape and atoms relaxed, in the same magnetic order, the pressure changes by +3.29 and −3.04 GPa, which is a bulk modulus of 158 GPa. Each 1% of volume changes a by 0.36%, b by 0.32% and c by 0.32%.", "The integral of the spin density's size, which is 2.39 μB per atom, changes by −1.02% when squeezed and by +0.97% when stretched, so d ln m/d ln V is 0.50. The net moment changes by −0.089 and +0.082 μB per formula unit.", "The remaining notes are on the crystal's structure and ground state.", "The magnetic order is undecided, since the lowest states are too close to rank with confidence."]}, "run_times": {"this_property": ["r²SCAN relaxation in a fixed cell, 8 runs (5 atoms, 1,600 k-points, spin-polarised): from 14 s (1 step) to 19 s (3 steps) on 16 vCPUs (AMD EPYC), summing to 2.3 min."]}}